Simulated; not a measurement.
{"formula": "Sm2OS2", "space_group": "P2_1/c", "property": "band gap", "method": {"name": "HSE06, without phonons or spin–orbit coupling", "program": "our DFT code", "known_error": "In our tests on six semiconductors with 4f electrons in the core, HSE06's gap was narrower than the measured one, mostly an edge of absorption, by 0.35 eV on average and by up to 0.6."}, "notes": ["HSE06's band edges were sought on its k-mesh, at points where the ground state's bands lie at or near their edges, and where its own levels pointed to a narrower gap. So a place that symmetry doesn't fix is usually taken from those bands, and is only rough.", "Real 4f levels can lie within the gap, and absorb light below it.", "Coordinates of k are in the reciprocal axes of the conventional cell.", "The remaining notes are on the crystal's structure and ground state.", "Sm is calculated as trivalent, with its 4f electrons held in the core, so their moment and levels are left out. Its PAW file is pslibrary's, regenerated with an added f projector that was set by agreement with VASP.", "Sm's empty 4f level may really lie below the conduction band, and narrow the gap."], "caution": "The crystal's structure or ground state is in some doubt; see the notes after the results.", "values": {"band_gap_eV": 3.37, "gap_type": "indirect", "valence_top_at": "Γ", "conduction_bottom_at": "near k = (0.46, 0.37, −0.02)", "least_direct_gap_eV": 3.5, "least_direct_gap_at": "near k = (0.48, 0.31, −0.01)"}, "structure": {"cell": {"a": 8.442, "b": 7.071, "c": 6.998, "beta": 99.01}, "sites": [["Sm", "4e", 0.079, 0.1389, 0.3173], ["Sm", "4e", 0.362, 0.5549, 0.249], ["O", "4e", 0.117, 0.0875, 0.6493], ["S", "4e", 0.1777, 0.6401, 0.5681], ["S", "4e", 0.4224, 0.2237, 0.4706]], "relaxed_in": "r²SCAN", "starting_structure": "a calculated one from the Materials Project"}, "ground_state": {"method": "r²SCAN", "program": "our DFT code", "energy_above_hull_meV_per_atom": 4, "band_gap_eV": 2.77, "magnetic_order_without_4f_moments": "none"}, "notes_on_the_results": {"notes": ["The remaining notes are on the crystal's structure and ground state.", "Learned potentials relaxed some other structures of this formula and put them higher, and DFT didn't calculate them, so one may still be lower."]}, "run_times": {"this_property": ["Our DFT code, HSE06 single point with band energies (20 atoms, 24 k-points, bands at 6 k-points): 5.2 min on 16 vCPUs (AMD EPYC)."]}}